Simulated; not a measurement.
{"formula": "Mg2GeSiN4", "space_group": "Pmn2_1", "property": "point defect", "of": {"defect": "Ge vacancy"}, "method": {"name": "HSE06 supercell at one k-point, with the atoms held where r²SCAN left them after a search in PBEsol, and corrected for its size", "program": "VASP 6.6.1, with our DFT code for the band gap and the permittivities, and pydefect 0.10.1 for the correction", "known_error": "This sort of defect wasn't checked systematically, but donors' levels deeper than 0.1 eV were 0.3 eV from measured ones on average, and anion vacancies' 0.5 eV; it binds localised holes less deeply than our study in r²SCAN, by up to 2 eV in the widest gaps."}, "notes": ["Charges from +4 to −4 were calculated, in a supercell of 64 atoms whose images lie 9.8 Å apart. There, at one mean-value k-point, away from Γ, VASP relaxed 66 defect structures with PBEsol, and then, with r²SCAN, the best at each charge that the defect held. A relaxation stops, often at its first step in the second functional, once it is predicted to gain under 4 meV more in the first or 8 meV in the second, and that gain is counted. One that runs out of steps may have up to 50 meV left. The size correction (after Kumagai and Oba) uses a static permittivity of 7.2 to 9.1 by axis.", "The remaining notes are on the crystal's structure and ground state.", "The gap in r²SCAN is typically 20 to 30% too narrow, by our tests."], "caution": "Some of these results are doubtful; see the notes after them.", "values": {"host_band_gap_eV": 3.97, "stable_charges": null, "transition_levels": [{"charges": "+4/+3", "above_valence_band_eV": 0.22, "below_conduction_band_eV": 3.74}, {"charges": "+3/+2", "above_valence_band_eV": 0.67, "below_conduction_band_eV": 3.3}, {"charges": "+2/+1", "above_valence_band_eV": 1.47, "below_conduction_band_eV": 2.5}, {"charges": "+1/-1", "above_valence_band_eV": null, "below_conduction_band_eV": null}, {"charges": "-1/-2", "above_valence_band_eV": null, "below_conduction_band_eV": null}, {"charges": "-2/-3", "above_valence_band_eV": null, "below_conduction_band_eV": null}, {"charges": "-3/-4", "above_valence_band_eV": null, "below_conduction_band_eV": null}]}, "structure": {"cell": {"a": 6.137, "b": 5.701, "c": 5.083}, "sites": [["Mg", "4b", 0.2497, 0.1688, 0], ["Ge", "2a", 0, 0.3494, 0.4904], ["Si", "2a", 0, 0.657, 0.99], ["N", "2a", 0, 0.377, 0.1261], ["N", "2a", 0, 0.6393, 0.6487], ["N", "4b", 0.2395, 0.8121, 0.0858]], "relaxed_in": "r²SCAN", "starting_structure": "a calculated one from the Alexandria database"}, "ground_state": {"method": "r²SCAN", "program": "our DFT code", "energy_above_hull_meV_per_atom": 55, "magnetic_order": "none"}, "notes_on_the_results": {"notes": ["VASP then ran HSE06 on ten of the defect's structures and on the perfect cell, with the atoms held. Those are the states that were stable in r²SCAN or might become so, and the hybrid hasn't tested any other charge. The valence-band top is the perfect cell's highest level, moved by r²SCAN's step from its k-point to the true top, and the gap of 4.0 eV is HSE06's by our DFT code.", "The study in r²SCAN has these doubts. The closed shell at a charge of 0 came out unstable beside a stable open one, from whose structure it wasn't started. So a lower form or spin of it may have been missed, and its energy and levels aren't settled. With the Fermi level at the valence-band top, Si on Ge's site and a distant vacancy of Si together cost 0.7 eV less, so there this vacancy may turn into such a pair. By this method a hole also traps itself in the perfect crystal, by perhaps 0.25 eV, so no more than the rest of its depth binds it to the defect. The hybrid ran only on its structures, so a level beside a charge of 0 isn't settled here either.", "A hybrid can put a charge's structures and spins in another order than r²SCAN does, and tends to favour bonds between anions. So any other one that r²SCAN had relaxed was to be repeated too, if by r²SCAN's differences of energy it would come within 0.2 eV of being stable in HSE06, or within 0.8 eV where it has more such bonds than r²SCAN's choice. That added five runs, at a charge of +2, +1, 0 and −1. For the charge of 0, a state with two more such bonds lies 0.18 eV below the first one that HSE06 ran, and takes its place. r²SCAN had put it 0.13 eV above its own choice.", "The level (+4/+3) lies 0.22 eV above the valence-band top and 3.74 eV below the conduction-band bottom. (+3/+2) lies 0.67 eV above the valence-band top and 3.30 eV below the conduction-band bottom. (+2/+1) lies 1.47 eV above the valence-band top and 2.50 eV below the conduction-band bottom.", "At a charge of −4, its 4 nearest N (at first 1.84 to 1.91 Å away) move by 0.2 to 0.4 Å outwards. At a charge of −3, with one unpaired electron and 73% of the atoms' spin on one N, its 4 nearest N (at first 1.84 to 1.91 Å away) move about 0.3 Å outwards. At a charge of −2, with two unpaired electrons and 78% of the atoms' spin on three N, its 4 nearest N (at first 1.84 to 1.91 Å away) move by 0.1 to 0.4 Å outwards. At a charge of −1, with three unpaired electrons and 85% of the atoms' spin on four N, its 4 nearest N (at first 1.84 to 1.91 Å away) move by 0.1 to 0.3 Å outwards. At a charge of +1, with one unpaired electron and 58% of the atoms' spin on one Si and four N, one N atom nearby moves 2.0 Å, into the empty site, and then has 2 N at 1.36 Å. At a charge of +2, one N atom nearby moves 2.0 Å, into the empty site, and then has 2 N at 1.36 Å. At a charge of +3, with one unpaired electron and 53% of the atoms' spin on one N, one N atom nearby moves 2.4 Å, into the empty site, and then has 3 N at 1.41 to 1.47 Å. At a charge of +4, one N atom nearby moves 2.5 Å, into the empty site, and then has 3 N at 1.35 to 1.41 Å.", "At a charge of +4, HSE06 leaves a force of 1.0 eV/Å, net of any in the perfect cell, on an atom, so that state might gain up to some tenths of an eV by relaxing.", "At a charge of −2 or above, the vacancy's holes can bond the anions around it in many ways. So further starting structures brought those anions together, or moved one towards the empty site. The most promising new structures, if any, were also relaxed in r²SCAN, and count where it finds them clearly lower. A still lower one isn't ruled out. That near the valence-band top, and at so high a charge, (+4/+3) may not lie in the gap at all, given the error of the correction for the cell's size.", "Each charge's spin was chosen at a k-point that splits degenerate levels, and in PBEsol unless another came close there, so a higher one may be the true one. At a charge of +3 and +4 it has in effect become N on Ge's site beside a vacancy of N. No barrier to that change was calculated, so a plain vacancy may persist, with other levels. Only the nearest neighbours are listed, so longer bonds may be left out.", "The charge −2 is stable by only 0.06 eV, which is within this method's error, so it may not be stable at all. In the study in r²SCAN, the last hole at a charge of +4 is bound hardly more deeply, if at all, than one that traps itself in the perfect crystal, which gains perhaps 0.25 eV with its self-interaction avoided. So it may belong or pass to the host, and that charge may not be stable. HSE06 often makes so wide a gap too narrow, by a few tenths of an eV or, in the widest, by over 2 eV, so levels may lie further from one edge or both than is given, and one just inside the true gap may be missed.", "Separate calculations, on this crystal or similar ones, suggest that, at a charge of +4, +3, +2, +1, 0, −2, −3 or −4, the vacancy may have a lower structure than this search found. So the values that this is estimated to change most aren't given, and others may be off by some tenths of an eV. The other values and notes are for the structures that were found, which may persist behind a barrier that wasn't calculated."]}, "run_times": {"this_property": ["Our DFT code, r²SCAN single point (16 atoms, 54 k-points): 10 s on 4 vCPUs (Intel Xeon 6975P-C).", "Our DFT code, HSE06 single point (16 atoms, 36 k-points): 36 s on 16 vCPUs (Intel Xeon).", "Our DFT code, r²SCAN single point with band energies (16 atoms, 108 k-points, bands at 4 k-points): 10 s on 4 vCPUs (AMD EPYC 9R45).", "Our DFT code, r²SCAN DFPT Γ-point phonons, permittivity and Born charges with their ground state (16 atoms, 54 k-points, further k-points of its own for the field's response): 78 s on 4 vCPUs (AMD EPYC 9R45).", "pydefect, finite-size charge corrections, 84 runs: 2 to 5 s each on 4 vCPUs, summing to 3.2 min.", "Its runs, timed or not, include those on the perfect crystal, and the semilocal search for the defect's structures."]}}